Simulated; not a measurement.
{"formula": "Zr6Rh7Al16", "space_group": "Fm-3m", "property": "pair of antisites", "of": {"defect": "Al and Rh on each other's sites", "charge": 0}, "method": {"name": "r²SCAN supercell, relaxed in a fixed cell", "program": "dft", "known_error": "It wasn't checked against measurement; in our tests larger cells changed it by up to 0.52 eV, and may change it by more where the two atoms aren't neighbours or leave their sites."}, "notes": ["Two nearby atoms of unlike elements, from among Al, Rh and Zr, were exchanged in a ferromagnetic supercell of 58 atoms that repeats every 8.7 Å, and all atoms were relaxed in the fixed cell.", "An element's sites are numbered in the order in which the structure lists them."], "caution": "Some of these results are doubtful; see the notes after them.", "values": {"energy_to_exchange_two_nearby_atoms_eV": 1.42}, "structure": {"cell": {"a": 12.273}, "sites": [["Zr", "24e", 0.3102, 0, 0], ["Rh", "4a", 0, 0, 0], ["Rh", "24d", 0, 0.25, 0.25], ["Al", "32f", 0.1195, 0.1195, 0.1195], ["Al", "32f", 0.3355, 0.3355, 0.3355]], "relaxed_in": "r²SCAN", "starting_structure": "a calculated one from the Materials Project"}, "ground_state": {"method": "r²SCAN", "program": "dft", "energy_above_hull_meV_per_atom": 0, "magnetic_order": "ferromagnetic", "kind_of_order_is_decided_in_this_method": false}, "notes_on_the_results": {"notes": ["The cheapest pair is Al2–Rh2 (2.51 Å), whose exchange takes 1.42 eV.", "The mean distance to the atoms that were nearest to each site goes from 2.63 to 2.63 Å with Rh on Al2's site (4 Al and 2 Rh, which end at 2.38 to 2.75 Å) and from 2.60 to 2.67 Å with Al on Rh2's site (7 Al and 1 Rh, which end at 2.38 to 2.83 Å).", "It changes the crystal's net moment by −3.81 μB. The supercell loses most of its net moment, so a lone defect's effect on the moment may be very different.", "The swap is set against the supercell relaxed without it, which lies 0.02 eV under the undistorted crystal. A learned potential (PET-OMat) gave DFT its first guesses, and found no other low minimum by pushing the atoms around this pair, leaving aside any in which it goes back. Also relaxed: Al1–Rh2 (2.70 Å), 0.01 eV higher; Al1–Zr (3.13 Å), 0.19 eV higher; Al1–Rh1 (2.54 Å), 0.82 eV higher. Part of that comparison is only on the relaxation's coarser k-points. Further pairs were relaxed only with that potential, which puts Al2–Zr (2.87 Å), Al2–Rh1 (5.01 Å), Rh2–Zr (3.16 Å) and Rh1–Zr (3.81 Å) higher, though it can misrank them.", "The remaining notes are on the crystal's structure and ground state.", "The magnetic order is undecided, since a rougher run with opposed spins, which are slight within the atomic spheres, ended near or below parallel spins and wasn't followed up. DFT often gives a metal weak moments that the real one lacks, so this one's may not be real."]}, "run_times": {"this_property": ["The learned potential PET-OMat, relaxations of a supercell with an antisite pair (58 atoms, 8 defect positions): 55 s on 16 vCPUs (AMD EPYC).", "r²SCAN relaxation in a fixed cell, 10 runs (58 atoms, 25 k-points, spin-polarised): from 3.7 min (8 steps) to 7.5 min (9 steps) on 16 vCPUs (AMD EPYC), summing to 51 min.", "r²SCAN single point, 20 runs: from 57 s (58 atoms, 25 k-points, spin-polarised) to 3.5 min (58 atoms, 200 k-points) on 16 vCPUs (AMD EPYC), summing to 33 min.", "r²SCAN single point (29 atoms, 50 k-points, spin-polarised): 45 s on 4 vCPUs (AMD EPYC).", "Together these used 23 vCPU-hours.", "Its runs, timed or not, include those on the perfect crystal."]}}